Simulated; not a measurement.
{"formula": "Mg2PuN3", "space_group": "Pnma", "property": "effective masses", "method": {"name": "r²SCAN without spin–orbit coupling or phonons, as the bare bands' conductivity masses, averaged over each edge's carriers at 300 K", "program": "The DFT code and BoltzTraP2 26.3.1", "known_error": "We have no test on magnets or on bands as narrow as its electrons', whose masses depend strongly on the functional, and whose real carriers often hop as small polarons."}, "notes": ["A carrier's mass is the harmonic mean over directions.", "The distance to the next band is the least at one k-point, among the states within 0.1 eV of the edge.", "The moments are held in their order, which a real crystal may have lost at 300 K. Another order, even of nearly the same energy, can halve or double a heavy mass.", "Values are capped at 50 mₑ. A heavier mass is only rough, and the interpolation's noise can make it far too light.", "In reality an actinide's 5f bands are much changed by spin–orbit coupling and by correlation, which are left out, so the figures for any edge that is made of them are only a rough guide.", "The remaining notes are on the crystal's structure and ground state.", "A partly filled 5f shell has several states in r²SCAN, and a calculation can end in one that is up to 0.1 eV per atom above the lowest, with another gap and another ranking of the magnetic orders.", "r²SCAN puts the filled 5f levels of plutonium too high and the empty ones too low, so the real gap may be much wider than r²SCAN's.", "r²SCAN can choose the wrong magnetic order, or give one to a crystal that really has none."], "caution": "Some of these results are doubtful; see the notes after them.", "structure": {"cell": {"a": 6.381, "b": 4.695, "c": 9.522}, "sites": [["Mg", "4c", 0.0989, 0.25, 0.2507], ["Mg", "4c", 0.1347, 0.25, 0.5765], ["Pu", "4c", 0.1435, 0.25, 0.9116], ["N", "4c", 0.3535, 0.25, 0.0684], ["N", "4c", 0.3594, 0.25, 0.4101], ["N", "4c", 0.4182, 0.25, 0.7428]], "relaxed_in": "r²SCAN", "starting_structure": "a calculated one from the Alexandria database"}, "values": {"electron_mass_mₑ": 7.9, "electron_masses_by_direction_mₑ": {"along b": 2.6, "along c": "over 50", "along a": "over 50"}, "electron_density_of_states_mass_mₑ": 16, "effective_density_of_conduction_states_at_300_K_per_cm3": 1.5e+21, "distance_to_the_next_conduction_band_of_its_spin_eV": 0.0, "hole_mass_mₑ": 2.5, "hole_masses_by_direction_mₑ": {"along b": 0.88, "along c": 22, "along a": 35}, "hole_density_of_states_mass_mₑ": 3.5, "effective_density_of_valence_states_at_300_K_per_cm3": 1.7e+20, "distance_to_the_next_valence_band_of_its_spin_eV": 0.04}, "ground_state": {"method": "r²SCAN", "program": "dft", "energy_above_hull_meV_per_atom": 0, "magnetic_order": "antiferromagnetic"}, "notes_on_the_results": {"notes": ["Electrons: 2.65 mₑ along b, 330 along c and 520 along a, with a harmonic mean of 7.85. Their density-of-states mass, with all bands and valleys, is 15.5 mₑ. Two bands of one spin meet at the edge, to within 5 meV.", "The gap of these bands, 0.81 eV, is well under HSE06's, 2.26, so their edges may be other states than the real ones, or have other shapes.", "The magnetic cell is twice as large as the crystal's primitive cell. That folds the bands, so the next band can be the same one, brought from another wavevector.", "The remaining notes are on the crystal's structure and ground state.", "The ground state's moments on plutonium are the spins alone, without the orbital moments that spin–orbit coupling brings. The real moments on plutonium, and their order, may be quite different, or they may vanish."]}, "run_times": {"this_property": ["r²SCAN single point with band energies, 8 runs (48 atoms, 64 k-points, spin-polarised): from 64 s (bands at 33 k-points) to 20 min (bands at 160 k-points) on 16 vCPUs, summing to 73 min.", "BoltzTraP2, band interpolation and Boltzmann transport (48 atoms, 36 bands, 381 irreducible k-points): 6 s on 4 vCPUs (AMD EPYC).", "Together these used 19 vCPU-hours."]}}